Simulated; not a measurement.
{"material": "P-3m1 Ag₂F(01-11) on Pnma TiB(001)", "family": "joints between two conductors", "design": {"substrate": "TiB", "film": "Ag2F", "fit": 1}, "method": "One abrupt interface between two stoichiometric slabs in vacuum, at 0 K, with the film strained to the substrate. Each crystal was relaxed beforehand in r²SCAN+rVV10 in VASP. The learned potential PET-MAD ranked its faces and endings, and with D3 chose the arrangement, and but for a ferromagnet set the film's thinning and inner displacements and each slab's far face, which DFT holds as they are. r²SCAN+rVV10 in our DFT code (PAW, 480 eV, dipole correction) relaxed up to 6 Å on each side of the interface, and the same atoms of each slab alone, for up to three pairs of endings. The values are those of the pair with the highest work of separation less what its two cuts cost in the potential.", "check_against_measurements": {"summary": "The works were compared with published values for 30 pairs. The 6 pairs of solid elements, whose values rest on estimated surface energies, were 0.27 J/m² off (root mean square), but the 24 of a metal on a carbide, nitride or boride, mostly measured as liquid drops and then raised by 28% (the median by which the solid metals' calculated surface energies exceed their liquids' measured surface tensions), were 1.3 J/m² too high on average, and their differences hardly beat predicting none (1.15 against 1.26 J/m²). The work functions of 41 faces, nearly all of elements, were 0.31 eV off, and 0.11 eV too low on average. Works between other compounds, and the distance, are unchecked. About a fifth of the library was added after this comparison: most of its magnets, ordered alloys and semimetals, every crystal of over 24 atoms, and those with Pr, Nd or a noble gas.", "properties": {"work of separation": {"bar": "missed, with an error in a change of 1.18 J/m², against a bar of 0.45 and 1.44 for predicting no change", "least_change_taken_as_resolved": "1.45 J/m²"}, "contact potential": {"bar": "missed, with an error in a change of 0.41 eV, against a bar of 0.30 and 0.82 for predicting no change", "least_change_taken_as_resolved": "0.45 eV"}}}, "warnings": ["Nothing tests whether the two crystals would react, or whether this interface could be grown. Other faces, endings or oxygen contents can give very different values."], "caution": "Some of these results are doubtful; see the notes after them.", "substrate": {"formula": "TiB", "space_group": "Pnma", "lattice_lengths_A": [6.101, 3.047, 4.554], "face": "(001)", "cells_in_the_ending": 1, "outer_planes_before_relaxing": "TiB, TiB at 1.1 Å, TiB at 2.3 Å", "bare_work_function_eV": 3.78}, "film": {"formula": "Ag2F", "space_group": "P-3m1", "lattice_lengths_A": [2.97, 2.97, 5.714], "face": "(01-11)", "cells_in_the_ending": 1, "outer_planes_before_relaxing": "Ag₂F, Ag₂F at 2.4 Å", "bare_work_function_eV": 4.72}, "fit": "2 cells of Ag₂F(01-11) on 2 of TiB(001), with [2-1-10] along [010], in 37.2 Å² and 78 atoms; the film is strained by +2.6% and −2.6% in the plane and +0.5% along its normal", "values": {"work_of_separation_J_per_m2": 3.51, "shortest_distance_across_A": 1.97, "contact_potential_eV": 0.94}, "standard_errors": {}, "definitions": {"work_of_separation_J_per_m2": "The energy to part the interface into two relaxed slabs, with the film still strained.", "shortest_distance_across_A": "The shortest distance between an atom of the substrate and one of the film.", "contact_potential_eV": "The film's work function less the substrate's, on the bare faces that join."}, "search": ["the learned potential PET-MAD, with D3's dispersion, relaxed 48 placings of 3 pairs of endings, and has a work of separation of 3.81 J/m² for this one", "TiB ends, before relaxing and in one cell of its face, in TiB, TiB at 1.1 Å, TiB at 2.3 Å", "Ag₂F ends, before relaxing and in one cell of its face, in Ag₂F, Ag₂F at 2.4 Å"], "other_endings": ["in the same DFT with TiB ending in TiB, TiB at 1.3 Å, TiB at 2.3 Å, which ranks 0.50 J/m² behind: contact potential +1.12 eV and work of separation 2.92 J/m²", "in the same DFT with TiB ending in B, TiB at 1.0 Å, TiB at 2.2 Å, which ranks 0.78 J/m² behind: contact potential +0.87 eV and work of separation 2.94 J/m²"], "bonding": "shortest distance across 1.97 Å (F–Ti, the film's atom first); contacts within 1.17 times their covalent radii and 0.7 Å of both atoms' shortest: F–Ti 16.1 per nm² at 1.97–2.16 Å, Ag–B 5.4 per nm² at 2.33–2.66 Å, Ag–Ti 2.7 per nm² at 2.74 Å", "structure": {"cell_A": [[3.047, 0.0, 0.0], [0.0, 12.201, 0.0], [0.0, 0.0, 38.4]], "symbols": "Ti B B Ti Ti B B Ti Ti B B Ti Ti B B Ti Ti B B Ti Ti B B Ti Ti B B Ti Ti B B Ti Ti B B Ti Ti B B Ti Ti B B Ti Ti B B Ti Ag F Ag Ag F Ag Ag F Ag Ag F Ag Ag F Ag Ag F Ag Ag F Ag Ag F Ag Ag F Ag Ag F Ag", "substrate_atoms": 48, "positions_from_the_learned_potential_A": [[2.28, 4.27, 6.97], [0.76, 5.84, 7.25], [2.28, 0.2, 7.93], [0.76, 1.95, 8.08], [0.76, 4.99, 9.3], [2.28, 3.22, 9.35], [0.76, 2.86, 10.25], [2.29, 1.08, 10.37], [2.29, 4.13, 11.53], [0.76, 5.92, 11.64], [2.29, 0.18, 12.54], [0.76, 1.97, 12.64], [0.76, 5.02, 13.8], [2.29, 3.23, 13.9], [0.76, 2.86, 14.81], [2.29, 1.09, 14.94], [2.29, 4.12, 16.07], [0.76, 5.9, 16.17], [2.29, 0.19, 17.08], [0.76, 1.95, 17.24], [0.76, 5.03, 18.31], [2.29, 3.31, 18.54], [0.76, 2.92, 19.29], [2.29, 1.24, 19.53], [2.28, 10.37, 6.97], [0.76, 11.94, 7.25], [2.28, 6.3, 7.93], [0.76, 8.05, 8.08], [0.76, 11.09, 9.3], [2.28, 9.32, 9.35], [0.76, 8.96, 10.25], [2.29, 7.18, 10.37], [2.29, 10.23, 11.53], [0.76, 12.02, 11.64], [2.29, 6.28, 12.54], [0.76, 8.07, 12.64], [0.76, 11.12, 13.8], [2.29, 9.33, 13.9], [0.76, 8.97, 14.8], [2.29, 7.18, 14.9], [2.29, 10.25, 16.06], [0.76, 12.02, 16.2], [2.29, 6.28, 17.09], [0.76, 8.06, 17.1], [0.76, 11.14, 18.38], [2.28, 9.33, 18.33], [0.76, 8.98, 19.12], [2.29, 7.38, 19.46], [2.27, 11.45, 31.19], [0.76, 9.58, 31.43], [2.27, 7.72, 31.13], [0.75, 10.63, 28.86], [2.28, 8.78, 28.81], [0.75, 6.87, 28.79], [2.27, 9.69, 26.5], [0.75, 7.82, 26.47], [2.28, 5.95, 26.43], [0.75, 8.93, 24.17], [2.21, 6.75, 24.38], [2.28, 11.09, 23.16], [2.28, 7.18, 22.24], [0.76, 6.01, 20.04], [0.75, 9.36, 21.39], [0.74, 5.35, 31.19], [2.28, 3.48, 31.43], [0.74, 1.62, 31.13], [2.27, 4.53, 28.86], [0.76, 2.68, 28.81], [2.27, 0.77, 28.79], [0.75, 3.59, 26.5], [2.28, 1.72, 26.47], [0.75, 12.05, 26.43], [2.27, 2.68, 24.13], [0.77, 0.67, 24.26], [0.74, 4.89, 23.4], [0.75, 1.18, 22.0], [2.29, 11.51, 19.86], [2.28, 3.55, 21.3]], "relaxed_positions_A": [[2.28, 4.27, 6.97], [0.76, 5.84, 7.25], [2.28, 0.2, 7.93], [0.76, 1.95, 8.08], [0.76, 4.99, 9.3], [2.28, 3.22, 9.35], [0.76, 2.86, 10.25], [2.29, 1.08, 10.37], [2.29, 4.13, 11.53], [0.76, 5.92, 11.64], [2.29, 0.18, 12.54], [0.76, 1.97, 12.64], [0.76, 5.02, 13.8], [2.29, 3.23, 13.9], [0.76, 2.86, 14.81], [2.29, 1.09, 14.93], [2.29, 4.12, 16.08], [0.76, 5.91, 16.17], [2.29, 0.19, 17.08], [0.76, 1.95, 17.22], [0.76, 5.03, 18.3], [2.29, 3.3, 18.54], [0.76, 2.91, 19.29], [2.29, 1.23, 19.58], [2.28, 10.37, 6.97], [0.76, 11.94, 7.25], [2.28, 6.3, 7.93], [0.76, 8.05, 8.08], [0.76, 11.09, 9.3], [2.28, 9.32, 9.35], [0.76, 8.96, 10.25], [2.29, 7.18, 10.37], [2.29, 10.23, 11.53], [0.76, 12.02, 11.64], [2.29, 6.28, 12.54], [0.76, 8.07, 12.64], [0.76, 11.12, 13.8], [2.29, 9.33, 13.9], [0.76, 8.97, 14.8], [2.29, 7.19, 14.9], [2.29, 10.25, 16.08], [0.76, 12.02, 16.2], [2.29, 6.28, 17.1], [0.76, 8.07, 17.08], [0.76, 11.15, 18.39], [2.29, 9.33, 18.31], [0.76, 8.97, 19.12], [2.29, 7.43, 19.52], [2.25, 11.46, 31.22], [0.74, 9.6, 31.46], [2.25, 7.74, 31.16], [0.73, 10.65, 28.89], [2.27, 8.8, 28.84], [0.73, 6.89, 28.83], [2.26, 9.7, 26.53], [0.74, 7.83, 26.5], [2.26, 5.96, 26.46], [0.74, 8.88, 24.22], [2.18, 6.8, 24.41], [2.27, 11.02, 23.21], [2.28, 7.1, 22.24], [0.76, 5.98, 20.03], [0.76, 9.31, 21.43], [0.73, 5.36, 31.22], [2.27, 3.5, 31.46], [0.73, 1.64, 31.16], [2.26, 4.55, 28.89], [0.74, 2.7, 28.84], [2.26, 0.79, 28.83], [0.73, 3.6, 26.53], [2.26, 1.73, 26.5], [0.74, 12.06, 26.46], [2.27, 2.66, 24.2], [0.75, 0.71, 24.3], [0.74, 4.88, 23.45], [0.75, 1.08, 22.02], [2.29, 11.49, 19.86], [2.27, 3.5, 21.4]], "largest_force_eV_per_A": 0.03}, "notes_on_the_results": {"known_limit": "The crystals have begun to react or mix, which the values include, where atoms have lost at least half of their shortest bonds to their own crystal and are bonded to the other: 2 F of Ag₂F (from Ag to Ti), 1 Ag of Ag₂F (from F to Ti) and 1 Ag of Ag₂F (from F to B). Where a line on other endings gives only their values, their warnings weren't printed. Such an ending may have a field, charge in its bands, next to no gap or rearranged atoms, as about half of those in a test of junctions did.", "warnings": ["The interface has rearranged, moving an atom of F in Ag₂F by 2.0 Å. The work includes that, and another search could end elsewhere."]}, "run_times": ["structure search with the learned potential PET-MAD and D3 (78 atoms): 218 s on 16 vCPUs (Intel Xeon).", "r²SCAN+rVV10 relaxation of a slab in our DFT code, 7 runs (30 to 78 atoms): 30 to 533 s each on 16 vCPUs (AMD EPYC, Intel Xeon).", "r²SCAN+rVV10 single point of a slab in our DFT code, 7 runs (30 to 78 atoms): 22 to 307 s each on 16 vCPUs (AMD EPYC, Intel Xeon)."]}